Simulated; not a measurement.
{"formula": "CsRbNa2Br4", "space_group": "P2/m", "property": "spin–orbit splittings at the band edges", "method": {"name": "r²SCAN with spin–orbit coupling", "program": "dft", "known_error": "In our tests on 11 semiconductors with no atom heavier than tellurium, r²SCAN's split-off energies were typically 5% under the measured ones (in Carrier and Wei, arXiv:cond-mat/0403409), while its gaps are usually too narrow, and its spin splittings have had only one test against measurement (Sakano et al., arXiv:1205.3005)."}, "notes": ["The bands, and so the gap, were made self-consistent with spin–orbit coupling, with no atom moved.", "The crystal has an inversion, which with time reversal keeps every level twofold, so no band's spins are split.", "The remaining notes are on the crystal's structure and ground state.", "The gap of a halide in r²SCAN+rVV10 is typically 25 to 35% too narrow, by our tests."], "caution": "Some of these results are doubtful; see the notes after them.", "values": {"r²SCAN_gap_without_the_coupling_eV": 4.72, "r²SCAN_gap_with_the_coupling_eV": 4.58, "valence_top_at": "Γ", "conduction_bottom_at": "Γ", "valence_spin_splitting_meV": 0, "valence_spin_splitting_coefficient_α_eV_Å": 0, "conduction_spin_splitting_meV": 0, "conduction_spin_splitting_coefficient_α_eV_Å": 0}, "structure": {"cell": {"a": 7.78, "b": 4.477, "c": 8.156, "beta": 108.45}, "sites": [["Cs", "1a", 0, 0, 0], ["Rb", "1e", 0.5, 0.5, 0], ["Na", "1f", 0, 0.5, 0.5], ["Na", "1g", 0.5, 0, 0.5], ["Br", "2m", 0.243, 0, 0.7076], ["Br", "2n", 0.2731, 0.5, 0.2986]], "relaxed_in": "r²SCAN+rVV10", "starting_structure": "a calculated one from the Alexandria database"}, "ground_state": {"method": "r²SCAN+rVV10", "program": "dft", "energy_above_hull_meV_per_atom": 52, "magnetic_order": "none"}, "notes_on_the_results": {"notes": ["Without the coupling, the valence edge at Γ has three levels within 81 meV. With it, the second pair of levels there lies 57 meV lower than the first, and the third 378 meV lower. The closest fit to one threefold level has a split-off energy of 344 meV. That doesn't count as a value, since without the coupling another level lies only 288 meV beyond them, and may be among those pairs.", "Without the coupling, the conduction edge isn't a threefold level that lies clear of the other bands, so it gets no split-off energy."]}, "run_times": {"this_property": ["r²SCAN single point, 2 runs (8 atoms): 9 s (32 k-points) and 16 s (144 k-points) on 4 vCPUs (Intel Xeon).", "r²SCAN single point with band energies, 2 runs (8 atoms, 32 k-points): 8 s (bands at 5 k-points) and 24 s (bands at 96 k-points) on 4 vCPUs (Intel Xeon).", "r²SCAN+SOC single point with band energies (8 atoms, 32 k-points, with a search for the band edges over many further k-points): 10 s on 16 vCPUs (Intel Xeon).", "Together these used 6.5 vCPU-minutes."]}}